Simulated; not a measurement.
{"formula": "SrScAsH2", "space_group": "Cmcm", "property": "phonon spectrum", "method": {"name": "harmonic phonons by finite displacements in r²SCAN", "program": "The DFT code for the forces and phonopy 4.13 for the interpolation, with our own scripts for the force constants and sums", "known_error": "In our tests on crystals that r²SCAN makes metals without moments, the entropy at 298 K was typically 2% from the measured one and at worst 13% too low (13 crystals), the highest optical frequency at Γ, without any longitudinal shift, typically 4% and at worst 14% (14), and the zone's boundary wasn't tested."}, "notes": ["The force constants are from frozen waves at 6 distinct wavevectors, on a superlattice that is at least 7 Å across.", "The electrons are smeared by 0.15 eV, which weakens any anomaly that comes from the Fermi surface.", "On a superlattice under 10 Å across the displacements may be off by 5% or more, since it has few of the long waves on which they rest.", "The sums over the modes are given whether or not the crystal survives to each temperature, and leave out anharmonicity, thermal expansion and the electrons' part.", "The k-points can move a metal's low modes far: in our tests a denser mesh raised one by half in one metal, and made a large imaginary one real in another.", "An instability that the Fermi surface causes between the calculated wavevectors could be missed, as could a weak one to a uniform strain.", "The Debye temperature is that of a Debye spectrum with the same mean frequency, and can lie far from the usual one, which rests on the sound waves.", "The dispersion's lines are in the reciprocal axes of the conventional cell, and run from Γ up to the wave that doubles the primitive cell. A point with * is interpolated, which is least sure for the lowest branches, and can make a real mode imaginary. On a superlattice under 10 Å across, a low mode with * can be off by half or more, as one was in our test of HfVGe.", "Wavevectors q are in the reciprocal axes of the conventional cell. After ≡ comes the shortest equivalent one."], "caution": "Some of these results are doubtful; see the notes after them.", "structure": {"cell": {"a": 3.881, "b": 11.966, "c": 7.352}, "sites": [["Sr", "4c", 0, 0.2692, 0.25], ["Sc", "4a", 0, 0, 0], ["As", "4c", 0, 0.5442, 0.25], ["H", "8f", 0, 0.1669, 0.5578]], "relaxed_in": "r²SCAN", "starting_structure": "a calculated one from the Alexandria database"}, "values": {"has_imaginary_modes": false, "highest_frequency_cm-1": 1232, "optical_frequencies_at_gamma_cm-1": [91, 98, 107, 108, 137, 138, 142, 172, 174, 195, 200, 211, 226, 229, 284, 696, 761, 765, 767, 822, 837, 842, 853, 1008, 1075, 1159, 1221], "frequencies_at_zone_boundary_cm-1": {"q = (0, 0, 1/2)": [60, 60, 81, 81, 104, 104, 124, 124, 135, 135, 152, 152, 212, 212, 218, 218, 281, 281, 764, 764, 774, 774, 830, 830, 845, 845, 1046, 1046, 1193, 1193], "q = (1, 0, 0) ≡ (0, 1, 0)": [61, 66, 74, 85, 111, 111, 119, 119, 120, 147, 172, 174, 197, 199, 213, 221, 229, 290, 732, 733, 786, 792, 793, 819, 840, 854, 1056, 1125, 1155, 1230], "q = (1/2, 1/2, 1/2)": [92, 92, 110, 110, 120, 120, 146, 146, 156, 156, 170, 170, 213, 213, 229, 229, 238, 238, 723, 723, 800, 800, 823, 823, 852, 852, 1056, 1056, 1159, 1159], "q = (1/2, 1/2, 0)": [94, 99, 107, 111, 117, 127, 132, 140, 154, 154, 155, 176, 201, 213, 223, 227, 240, 267, 709, 734, 784, 785, 809, 818, 868, 878, 1049, 1062, 1156, 1161], "q = (1, 0, 1/2) ≡ (0, 1, 1/2)": [95, 95, 98, 98, 105, 105, 115, 115, 126, 126, 152, 152, 212, 212, 215, 215, 280, 280, 751, 751, 788, 788, 807, 807, 835, 835, 1093, 1093, 1175, 1175]}, "dispersion_cm-1": {"(ζ, 0, 0)": {"ζ = 0": [0, 0, 0, 91, 98, 107, 108, 137, 138, 142, 172, 173, 195, 200, 211, 226, 229, 284, 696, 761, 765, 767, 822, 837, 842, 853, 1008, 1075, 1159, 1221], "ζ = 1/2*": [97, 102, 103, 106, 114, 128, 133, 142, 153, 155, 155, 176, 201, 213, 223, 227, 241, 267, 710, 733, 781, 787, 815, 816, 860, 884, 1049, 1059, 1157, 1161], "ζ = 1": [61, 66, 74, 85, 111, 111, 119, 119, 120, 147, 172, 174, 197, 199, 213, 221, 229, 290, 732, 733, 786, 792, 793, 819, 840, 854, 1056, 1125, 1155, 1230]}, "(0, ζ, 0)": {"ζ = 0": [0, 0, 0, 91, 98, 107, 108, 137, 138, 142, 172, 173, 195, 200, 211, 226, 229, 284, 696, 761, 765, 767, 822, 837, 842, 853, 1008, 1075, 1159, 1221], "ζ = 1/2*": [37, 40, 76, 85, 99, 103, 110, 128, 134, 144, 172, 174, 197, 199, 216, 220, 229, 287, 707, 755, 770, 774, 814, 829, 840, 859, 1028, 1108, 1146, 1230], "ζ = 1": [61, 66, 74, 85, 111, 111, 119, 119, 120, 147, 172, 174, 197, 199, 213, 221, 229, 290, 732, 733, 786, 792, 793, 819, 840, 854, 1056, 1125, 1155, 1230]}, "(0, 0, ζ)": {"ζ = 0": [0, 0, 0, 91, 98, 107, 108, 137, 138, 142, 172, 173, 195, 200, 211, 226, 229, 284, 696, 761, 765, 767, 822, 837, 842, 853, 1008, 1075, 1159, 1221], "ζ = 1/4*": [32, 44, 55, 89, 101, 111, 112, 128, 137, 141, 147, 182, 195, 207, 224, 225, 239, 290, 729, 762, 766, 774, 825, 835, 842, 853, 1019, 1068, 1170, 1214], "ζ = 1/2": [60, 60, 81, 81, 104, 104, 124, 124, 135, 135, 152, 152, 212, 212, 218, 218, 281, 281, 764, 764, 774, 774, 830, 830, 845, 845, 1046, 1046, 1193, 1193]}}, "density_of_states": {"bin_width_cm-1": 100, "percent_of_modes": [10, 32, 19, 0, 0, 0, 0, 13, 14, 0, 6, 6, 1]}, "mean_frequency_cm-1": 456, "mean_frequency_by_element_cm-1": {"Sr": 120, "Sc": 212, "As": 151, "H": 900}, "debye_temperature_of_the_mean_frequency_K": 875, "widest_gap_cm-1": 403, "branch_groups": [{"branches": 18, "range_cm-1": [0, 293], "kinetic_energy_percent": {"As": 33, "Sr": 33, "Sc": 33}}, {"branches": 8, "range_cm-1": [696, 885], "kinetic_energy_percent": {"H": 100}}, {"branches": 4, "range_cm-1": [1008, 1232], "kinetic_energy_percent": {"H": 99}}], "zero_point_energy_meV_per_atom": 84.9, "vibrational_free_energy_meV_per_atom": {"50 K": 85, "100 K": 82, "200 K": 71, "298 K": 52, "600 K": -37, "1000 K": -208}, "vibrational_entropy_J_per_K_mol_atoms": {"50 K": 1.8, "100 K": 6.8, "200 K": 15.2, "298 K": 21.3, "600 K": 34.9, "1000 K": 46.5}, "isochoric_heat_capacity_J_per_K_mol_atoms": {"50 K": 4.4, "100 K": 9.9, "200 K": 14.1, "298 K": 16.8, "600 K": 21.6, "1000 K": 23.6}, "isochoric_specific_heat_at_298_K_J_per_g_K": 0.402, "mean_on_site_force_constant_N_per_m": {"Sr": 85, "Sc": 140, "As": 114, "H": 50}, "rms_displacement_along_one_axis_at_298_K_Å": {"Sr": 0.088, "Sc": 0.078, "As": 0.082, "H": 0.151}, "rms_displacement_along_one_axis_at_0_K_Å": {"Sr": 0.042, "Sc": 0.045, "As": 0.041, "H": 0.14}, "rms_displacement_by_axis_at_298_K_Å": {"Sr": {"a": 0.083, "b": 0.085, "c": 0.097}, "Sc": {"a": 0.08, "b": 0.078, "c": 0.077}, "As": {"a": 0.069, "b": 0.097, "c": 0.077}, "H": {"a": 0.156, "b": 0.14, "c": 0.156}}}, "ground_state": {"method": "r²SCAN", "program": "dft", "energy_above_hull_meV_per_atom": 0, "magnetic_order": "none"}, "notes_on_the_results": {"notes": ["The zone's boundary is listed only where a wave doubles the cell. The softest mode there has 46% of its kinetic energy on As, 40% on Sr and 13% on Sc, and moves the atoms mostly along b. As moves furthest.", "It's calculated as a metal, without LO–TO splitting, so if the real crystal has a gap, the top of each band of modes may be too low.", "The remaining notes are on the crystal's structure and ground state.", "The ground state's bands, in r²SCAN, touch or overlap only slightly, and that functional can close a real gap."]}, "run_times": {"this_property": ["r²SCAN single point (10 atoms, 384 k-points): 39 s on 4 vCPUs (Intel Xeon).", "r²SCAN single point, 47 runs: from 17 s (10 atoms, 384 k-points) to 76 s (20 atoms, 192 k-points) on 16 vCPUs, summing to 41 min.", "phonopy, phonon spectrum and thermal properties from given force constants (10 atoms): 2 s on 4 vCPUs (AMD EPYC).", "phonopy, phonon density of states from given force constants (10 atoms): 2 s on 4 vCPUs (AMD EPYC).", "phonopy, phonon dispersion from given force constants (10 atoms): 1 s on 4 vCPUs (AMD EPYC).", "Together these used 11 vCPU-hours."]}}